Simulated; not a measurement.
{"material": "P-3m1 TiSe₂(0001) on P4/mmm CoPt(101)", "family": "joints between two conductors", "design": {"substrate": "CoPt", "film": "TiSe2", "fit": 1}, "method": "One abrupt interface between two stoichiometric slabs in vacuum, at 0 K, with the film strained to the substrate. Indices are on the axes of each space group's standard setting. Each crystal was relaxed beforehand in r²SCAN+rVV10 in VASP. The learned potential PET-MAD ranked its faces and endings, and with D3 chose the arrangement, and but for magnetic metals and some other magnets set the film's thinning and inner displacements and each slab's far face, which DFT holds as they are. r²SCAN+rVV10 in our DFT code (PAW, 480 eV, dipole correction) relaxed up to 6 Å on each side of the interface, and the same atoms of each slab alone, for up to three pairs of endings. The values are those of the pair with the highest work of separation less the cost of its two cuts, which is the potential's less what the bare slabs gain in DFT.", "check_against_measurements": {"summary": "The works were compared with published values for 30 pairs. The 6 pairs of solid elements, whose values rest on estimated surface energies, were 0.27 J/m² off (root mean square), but the 24 of a metal on a carbide, nitride or boride, mostly measured as liquid drops and then raised by 28% (the median by which the solid metals' calculated surface energies exceed their liquids' measured surface tensions), were 1.3 J/m² too high on average, and their differences hardly beat predicting none (1.15 against 1.26 J/m²). The work functions of 41 faces, nearly all of elements, were 0.31 eV off, and 0.11 eV too low on average. Works between other compounds, and the distance, are unchecked. About a fifth of the library was added after this comparison: most of its magnets, ordered alloys and semimetals, every crystal of over 24 atoms, and those with Pr, Nd or a noble gas.", "properties": {"work of separation": {"bar": "missed, with an error in a change of 1.18 J/m², against a bar of 0.45 and 1.44 for predicting no change", "least_change_taken_as_resolved": "1.45 J/m²"}, "contact potential": {"bar": "missed, with an error in a change of 0.41 eV, against a bar of 0.30 and 0.82 for predicting no change", "least_change_taken_as_resolved": "0.45 eV"}}}, "warnings": ["Nothing tests how far the two crystals would react in time, or whether this interface could be grown. Other faces, endings or oxygen contents can give very different values."], "caution": "Some of these results are doubtful; see the notes after them.", "substrate": {"formula": "CoPt", "space_group": "P4/mmm", "lattice_lengths_A": [2.672, 2.672, 3.711], "face": "(101)", "cells_in_the_ending": 1, "outer_planes_before_relaxing": "CoPt, CoPt at 2.2 Å", "on_the_relaxed_bare_face": "each element's outermost atom lies at a depth of 0.0 Å for Pt and 0.1 Å for Co", "bare_work_function_eV": 5.13}, "film": {"formula": "TiSe2", "space_group": "P-3m1", "lattice_lengths_A": [3.546, 3.546, 6.074], "face": "(0001)", "cells_in_the_ending": 1, "outer_planes_before_relaxing": "Se, Ti at 1.5 Å", "on_the_relaxed_bare_face": "each element's outermost atom lies at a depth of 0.0 Å for Se and 1.5 Å for Ti", "note": "The lattice lengths are the unstrained crystal's, and the bare levels the strained film's.", "bare_work_function_eV": 5.44}, "fit": "7 cells of TiSe₂(0001) on 6 of CoPt(101), with [1-540] along [10-1], in 73.3 Å² and 114 atoms; the film is strained by −1.4% and −2.5% in the plane and +1.7% along its normal", "values": {"work_of_separation_J_per_m2": 1.21, "shortest_distance_across_A": 2.47, "contact_potential_eV": 0.32}, "standard_errors": {}, "definitions": {"work_of_separation_J_per_m2": "The energy to part the interface into two relaxed slabs, with the film still strained.", "shortest_distance_across_A": "The shortest distance between an atom of the substrate and one of the film.", "contact_potential_eV": "The film's work function less the substrate's, on the bare faces that join."}, "search": ["the learned potential PET-MAD, with D3's dispersion, relaxed 32 placings, and has a work of separation of 1.70 J/m² for this one", "CoPt ends, before relaxing and in one cell of its face, in CoPt, CoPt at 2.2 Å", "TiSe₂ ends, before relaxing and in one cell of its face, in Se, Ti at 1.5 Å", "CoPt's (101) is (111) on the fcc-like axes that are often used for it", "the potential has no spin, and was given Ni in place of Co", "in the search, ferromagnetic CoPt kept its bulk's structure throughout"], "other_endings": [], "bonding": "shortest distance across 2.47 Å (Se–Pt, the film's atom first); contacts within 1.17 times their covalent radii and 0.7 Å of both atoms' shortest: Se–Pt 8.2 per nm² at 2.47–2.95 Å, Se–Co 8.2 per nm² at 2.51–2.71 Å", "structure": {"cell_A": [[0.0, 9.146, 0.0], [-8.016, -4.573, 0.0], [0.0, 0.0, 35.84]], "symbols": "Co Pt Co Pt Co Pt Co Pt Co Pt Co Pt Co Pt Co Pt Co Pt Co Pt Co Pt Co Pt Co Pt Co Pt Co Pt Co Pt Co Pt Co Pt Co Pt Co Pt Co Pt Co Pt Co Pt Co Pt Co Pt Co Pt Co Pt Co Pt Co Pt Co Pt Co Pt Co Pt Co Pt Co Pt Co Pt Co Pt Se Ti Se Se Ti Se Se Ti Se Se Ti Se Se Ti Se Se Ti Se Se Ti Se Se Ti Se Se Ti Se Se Ti Se Se Ti Se Se Ti Se Se Ti Se Se Ti Se", "substrate_atoms": 72, "positions_from_the_learned_potential_A": [[-5.34, 1.34, 6.81], [-4.01, 3.63, 6.81], [-5.34, 2.9, 8.98], [-4.01, 0.62, 8.98], [-5.34, 4.46, 11.15], [-4.01, 2.18, 11.15], [-5.34, 1.45, 13.31], [-4.01, 3.74, 13.31], [-5.34, 3.01, 15.48], [-4.01, 0.73, 15.48], [-5.34, 0.0, 17.65], [-4.01, 2.29, 17.65], [-5.34, 5.91, 6.81], [-4.01, -0.95, 6.81], [-5.34, -1.67, 8.98], [-4.01, 5.19, 8.98], [-5.34, -0.11, 11.15], [-4.01, 6.75, 11.15], [-5.34, 6.02, 13.31], [-4.01, -0.84, 13.31], [-5.34, -1.56, 15.48], [-4.01, 5.3, 15.48], [-5.34, 4.57, 17.65], [-4.01, 6.86, 17.65], [-2.67, 1.34, 6.81], [-1.34, 3.63, 6.81], [-2.67, 2.9, 8.98], [-1.34, 0.62, 8.98], [-2.67, 4.46, 11.15], [-1.34, 2.18, 11.15], [-2.67, 1.45, 13.31], [-1.34, 3.74, 13.31], [-2.67, 3.01, 15.48], [-1.34, 0.73, 15.48], [-2.67, 0.0, 17.65], [-1.34, 2.29, 17.65], [-2.67, 5.91, 6.81], [-1.34, 8.2, 6.81], [-2.67, 7.47, 8.98], [-1.34, 5.19, 8.98], [-2.67, -0.11, 11.15], [-1.34, 6.75, 11.15], [-2.67, 6.02, 13.31], [-1.34, 8.31, 13.31], [-2.67, 7.58, 15.48], [-1.34, 5.3, 15.48], [-2.67, 4.57, 17.65], [-1.34, 6.86, 17.65], [0.0, 1.34, 6.81], [-6.68, -0.95, 6.81], [0.0, 2.9, 8.98], [-6.68, 5.19, 8.98], [0.0, 4.46, 11.15], [-6.68, -2.4, 11.15], [0.0, 1.45, 13.31], [-6.68, -0.84, 13.31], [0.0, 3.01, 15.48], [-6.68, 5.3, 15.48], [0.0, 0.0, 17.65], [-6.68, -2.29, 17.65], [0.0, 5.91, 6.81], [-6.68, 3.63, 6.81], [0.0, 7.47, 8.98], [-6.68, 0.62, 8.98], [0.0, 9.04, 11.15], [-6.68, 2.18, 11.15], [0.0, 6.02, 13.31], [-6.68, 3.74, 13.31], [0.0, 7.58, 15.48], [-6.68, 0.73, 15.48], [0.0, 4.57, 17.65], [-6.68, 2.29, 17.65], [-2.08, -0.68, 29.03], [-1.71, 6.51, 27.49], [-0.17, 7.8, 25.94], [-2.07, -0.72, 23.01], [-1.66, 6.49, 21.42], [-0.16, 7.87, 19.79], [-4.37, 1.93, 29.03], [-4.0, -0.02, 27.49], [-2.46, 1.27, 25.94], [-4.37, 1.98, 22.97], [-3.99, -0.03, 21.57], [-2.44, 1.17, 19.85], [-0.94, 2.58, 29.03], [-0.56, 0.63, 27.49], [-7.04, -2.65, 25.94], [-0.97, 2.59, 22.98], [-0.56, 0.61, 21.51], [-6.99, -2.64, 20.04], [-6.66, 4.54, 29.03], [-6.29, 2.59, 27.49], [-4.75, 3.88, 25.94], [-6.68, 4.49, 23.03], [-6.27, 2.57, 21.4], [-4.77, 3.93, 19.86], [-3.23, 5.2, 29.03], [-2.85, 3.24, 27.49], [-1.32, 4.53, 25.94], [-3.15, 5.16, 22.99], [-2.83, 3.21, 21.39], [-1.29, 4.53, 19.76], [-7.81, 1.28, 29.03], [-7.43, -0.68, 27.49], [-5.9, 0.61, 25.94], [-7.8, 1.3, 22.98], [-7.43, -0.67, 21.51], [-5.86, 0.54, 19.89], [-5.52, -1.34, 29.03], [-5.14, 5.86, 27.49], [-3.61, -2.0, 25.94], [-5.54, -1.32, 23.07], [-5.12, 5.82, 21.63], [-3.66, -2.02, 20.03]], "relaxed_positions_A": [[-5.34, 1.34, 6.81], [-4.01, 3.63, 6.81], [-5.34, 2.9, 8.98], [-4.01, 0.62, 8.98], [-5.34, 4.46, 11.15], [-4.01, 2.18, 11.15], [-5.35, 1.44, 13.31], [-4.01, 3.74, 13.31], [-5.36, 3.0, 15.46], [-4.02, 0.71, 15.46], [-5.41, -0.01, 17.6], [-4.04, 2.36, 17.56], [-5.34, 5.91, 6.81], [-4.01, -0.95, 6.81], [-5.34, -1.67, 8.98], [-4.01, 5.19, 8.98], [-5.34, -0.11, 11.15], [-4.01, 6.75, 11.15], [-5.34, 6.01, 13.3], [-4.01, -0.85, 13.31], [-5.36, -1.59, 15.5], [-4.01, 5.32, 15.47], [-5.32, 4.56, 17.61], [-3.99, 6.9, 17.64], [-2.67, 1.34, 6.81], [-1.34, 3.63, 6.81], [-2.67, 2.9, 8.98], [-1.34, 0.62, 8.98], [-2.67, 4.46, 11.15], [-1.34, 2.18, 11.15], [-2.68, 1.44, 13.31], [-1.34, 3.73, 13.31], [-2.68, 2.99, 15.44], [-1.34, 0.71, 15.42], [-2.76, 0.01, 17.61], [-1.36, 2.27, 17.58], [-2.67, 5.91, 6.81], [-1.34, 8.2, 6.81], [-2.67, 7.47, 8.98], [-1.34, 5.19, 8.98], [-2.67, -0.11, 11.15], [-1.34, 6.75, 11.15], [-2.67, 6.01, 13.31], [-1.34, 8.3, 13.29], [-2.66, 7.58, 15.48], [-1.35, 5.3, 15.48], [-2.64, 4.55, 17.63], [-1.33, 6.92, 17.6], [0.0, 1.34, 6.81], [-6.68, -0.95, 6.81], [0.0, 2.9, 8.98], [-6.68, 5.19, 8.98], [0.0, 4.46, 11.15], [-6.68, -2.4, 11.15], [0.0, 1.44, 13.29], [-6.68, -0.85, 13.31], [-0.01, 3.0, 15.5], [-6.68, 5.3, 15.43], [0.01, -0.04, 17.54], [-6.7, -2.34, 17.65], [0.0, 5.91, 6.81], [-6.68, 3.63, 6.81], [0.0, 7.47, 8.98], [-6.68, 0.62, 8.98], [0.0, 9.04, 11.15], [-6.68, 2.18, 11.15], [-0.0, 6.0, 13.29], [-6.68, 3.73, 13.29], [0.0, 7.56, 15.46], [-6.7, 0.7, 15.46], [-0.02, 4.52, 17.62], [-6.7, 2.31, 17.59], [-2.09, -0.67, 29.2], [-1.71, 6.52, 27.65], [-0.17, 7.81, 26.11], [-2.06, -0.7, 23.1], [-1.69, 6.51, 21.54], [-0.17, 7.82, 19.92], [-4.38, 1.95, 29.2], [-4.0, -0.01, 27.65], [-2.46, 1.28, 26.11], [-4.37, 1.95, 23.07], [-3.98, -0.04, 21.62], [-2.42, 1.23, 19.97], [-0.94, 2.6, 29.2], [-0.56, 0.64, 27.65], [-7.04, -2.64, 26.11], [-0.95, 2.57, 23.09], [-0.53, 0.61, 21.59], [-7.0, -2.62, 20.09], [-6.67, 4.56, 29.2], [-6.29, 2.6, 27.65], [-4.75, 3.89, 26.11], [-6.67, 4.5, 23.1], [-6.26, 2.55, 21.52], [-4.76, 3.9, 19.97], [-3.23, 5.21, 29.2], [-2.85, 3.26, 27.65], [-1.32, 4.55, 26.11], [-3.18, 5.17, 23.08], [-2.84, 3.22, 21.55], [-1.3, 4.52, 19.94], [-7.81, 1.29, 29.2], [-7.43, -0.66, 27.65], [-5.9, 0.63, 26.11], [-7.8, 1.3, 23.07], [-7.43, -0.67, 21.61], [-5.86, 0.55, 19.99], [-5.52, -1.32, 29.2], [-5.14, 5.87, 27.65], [-3.61, -1.99, 26.11], [-5.52, -1.33, 23.14], [-5.13, 5.83, 21.67], [-3.65, -2.01, 20.08]], "largest_force_eV_per_A": 0.041}, "notes_on_the_results": {"warnings": ["TiSe₂ has few states at its Fermi level, which its faces, strain or doping can therefore move, and it's calculated without spin–orbit coupling."]}, "run_times": ["structure search with the learned potential PET-MAD and D3 (114 atoms): 120 s on 16 vCPUs (AMD EPYC).", "r²SCAN+rVV10 relaxation of a slab in our DFT code, 3 runs (42 to 114 atoms): 72 to 1,311 s each on 16 vCPUs (AMD EPYC).", "r²SCAN+rVV10 single point of a slab in our DFT code, 2 runs (72 to 114 atoms): 636 to 1,538 s each on 60 vCPUs (AMD EPYC, Intel Xeon).", "r²SCAN+rVV10 single point of a slab in our DFT code (42 atoms): 60 s on 16 vCPUs (AMD EPYC).", "r²SCAN+rVV10 single point of a slab in our DFT code, with no result as it stopped with an error, 2 runs: 810 to 867 s each on 16 vCPUs (AMD EPYC)."]}